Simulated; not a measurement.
{"formula": "SrYCuSeS2", "space_group": "Cmcm", "property": "lattice thermal conductivity", "of": {"temperature_K": 300}, "method": {"name": "harmonic phonons by finite displacements in r²SCAN", "program": "Our DFT code for the forces and phonopy 4.13 for the interpolation, with our own scripts for the force constants and sums", "known_error": "In our tests of r²SCAN, 11 of 136 crystals with a measured structure had an imaginary mode, and in 7 crystals whose lowest mode was at 20i to 73i cm⁻¹, VASP's lay within 9 cm⁻¹ of it."}, "notes": ["Wavevectors q are in the reciprocal axes of the conventional cell. After ≡ comes the shortest equivalent one.", "The remaining notes are on the crystal's structure and ground state.", "r²SCAN puts Cu's and Ag's filled d levels too high, so such a compound's gap is typically 0.6 to 1.1 eV too narrow, and can close."], "structure": {"cell": {"a": 3.974, "b": 13.28, "c": 10.52}, "sites": [["Sr", "4c", 0, 0.2379, 0.25], ["Y", "4a", 0, 0, 0], ["Cu", "4c", 0, 0.5276, 0.25], ["Se", "4c", 0, 0.9156, 0.25], ["S", "8f", 0, 0.3689, 0.5734]], "relaxed_in": "r²SCAN", "starting_structure": "a calculated one from the Open Quantum Materials Database"}, "values": {"conductivity_W_per_m_K": null}, "ground_state": {"method": "r²SCAN", "program": "our DFT code", "energy_above_hull_meV_per_atom": 16, "magnetic_order": "none"}, "notes_on_the_results": {"notes": ["No conductivity was calculated, since the Boltzmann equation needs every phonon to be real.", "There are imaginary modes at 1 of the 6 wavevectors that were calculated. The lowest calculated mode is 30i cm⁻¹ at the zone-boundary point q = (1, 0, 0) ≡ (0, 1, 0). It has 38% of its kinetic energy on Sr, 21% on Y, 19% on S, 11% on Cu and 11% on Se, and moves the atoms mostly along c. Sr moves furthest. So the crystal would distort at 0 K, unless zero-point motion prevents it. Heat can make such a structure stable, which harmonic phonons can't show."]}, "run_times": {"this_property": ["Our DFT code, r²SCAN single point (12 atoms, 96 k-points): 18 s on 4 vCPUs (AMD EPYC).", "Our DFT code, r²SCAN single point, 55 runs: from 8 s (12 atoms, 96 k-points) to 34 s (24 atoms, 48 k-points) on 16 vCPUs (AMD EPYC), summing to 19 min.", "Our DFT code, r²SCAN DFPT permittivity and Born charges with their ground state (12 atoms, 81 k-points, further k-points of its own for the field's response): 55 s on 16 vCPUs (AMD EPYC).", "phonopy, phonon spectrum and thermal properties from given force constants (12 atoms): 3 s on 4 vCPUs (AMD EPYC).", "phonopy, phonon density of states from given force constants (12 atoms): 2 s on 4 vCPUs (AMD EPYC).", "Together these used 5.4 vCPU-hours."]}}